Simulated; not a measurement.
{"formula": "SrNi4In", "space_group": "F-43m", "property": "relaxed structure and formation energy", "method": {"name": "r²SCAN", "program": "dft", "known_error": "On magnetic metals in our tests, it missed measured formation enthalpies by 0.08 eV per atom and volumes by 2% on average. Its competing phases and elements may have used any of our builds. Put on one zero, their energies agreed within 0.13 meV per atom in nine of ten, but about one magnetic run in fifty ended in another state."}, "notes": ["A learned potential took the relaxation's first steps, and DFT finished it. No distortion of lower symmetry was looked for, except any that an order of spins or orbitals brings, so the crystal may be unstable against one.", "The hull is built from a list of measured and predicted phases of these elements, in the same method. Most of those were relaxed by a learned potential and then loosely by DFT, which in a few left the potential's cell as it was.", "In our tests the cohesive energies of 22 transition metals missed by 0.4 eV per atom on average, and a compound carries its elements' errors in proportion.", "The states at the Fermi level are averaged over about 0.1 eV.", "The formation energy is relative to fcc Sr (ferromagnetic in r²SCAN, unlike the real metal; the moments lower that metal by about 8 meV per Sr atom), ferromagnetic fcc Ni and tetragonal In.", "Our list of phases has no other structure of this formula, so none was compared."], "caution": "Some of these results are doubtful; see the notes after them.", "structure": {"cell": {"a": 7.127}, "sites": [["Sr", "4a", 0, 0, 0], ["Ni", "16e", 0.623, 0.623, 0.623], ["In", "4c", 0.25, 0.25, 0.25]], "relaxed_in": "r²SCAN", "before_relaxation": {"source": "a calculated one from the Alexandria database", "space_group": "F-43m", "cell": {"a": 7.203}, "sites": [["Sr", "4a", 0, 0, 0], ["Ni", "16e", 0.6233, 0.6233, 0.6233], ["In", "4c", 0.25, 0.25, 0.25]]}}, "values": {"formation_energy_eV_per_atom": -0.021, "energy_above_hull_meV_per_atom": 167, "cohesive_energy_eV_per_atom": 3.82, "band_gap_eV": 0.0, "states_at_fermi_level_per_eV_per_atom": 0.51, "unenhanced_sommerfeld_coefficient_mJ_per_K2_per_mol_of_atoms": 1.2, "density_g_per_cm3": 8.02, "volume_Å3_per_atom": 15.08, "magnetic_order": "ferromagnetic", "kind_of_order_is_decided_in_this_method": true, "net_moment_μB_per_formula_unit": 0.81, "dimensions_of_bonding": 3, "is_polar": false, "nearest_neighbours_Å": {"Ni–Ni": 2.48, "Ni–In": 2.95, "Sr–Ni": 2.96}, "neighbours": {"Sr": "12 Ni at 2.96 Å and 4 In at 3.09 Å", "Ni": "6 Ni (3 at 2.48 and 3 at 2.56 Å), 3 In at 2.95 Å and 3 Sr at 2.96 Å [icosahedron]", "In": "12 Ni at 2.95 Å and 4 Sr at 3.09 Å"}, "lowest_mixture_of_other_formulas": [{"formula": "Ni", "share_of_atoms": 0.667}, {"formula": "SrIn", "space_group": "Fdd2", "share_of_atoms": 0.333, "formation_energy_eV_per_atom": -0.564, "structure_is_from": "the Materials Project"}], "energy_above_that_mixture_meV_per_atom": 167}, "notes_on_the_results": {"notes": ["DFT often gives a metal weak moments that the real one lacks, so this one's may not be real."]}, "run_times": {"relaxation_and_ground_state": ["The learned potential PET-OMat, first guess at the structure, which DFT may not use (6 atoms): 9 s on 4 vCPUs (AMD EPYC).", "r²SCAN single point, 13 runs: from 7 s (6 atoms, 7×7×7 k-mesh, light settings) to 35 s (12 atoms, 256 k-points, spin-polarised, light settings) on 4 vCPUs, summing to 3.6 min.", "r²SCAN relaxation (6 atoms, 432 k-points, spin-polarised, 6 steps): 19 s on 4 vCPUs (Intel Xeon).", "r²SCAN single point with band energies (6 atoms, 1,024 k-points, bands at 96 k-points, spin-polarised): 29 s on 4 vCPUs (AMD EPYC).", "Together these used 18 vCPU-minutes."]}}